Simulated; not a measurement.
{"formula": "C21H17AsO", "space_group": "P2_1", "property": "effective masses", "method": {"name": "r²SCAN+rVV10 without spin–orbit coupling or phonons, as the bare bands' conductivity masses, averaged over each edge's carriers at 300 K", "program": "The DFT code and BoltzTraP2 26.3.1"}, "notes": ["A carrier's mass is the harmonic mean over directions.", "The distance to the next band is the least at one k-point, among the states within 0.1 eV of the edge.", "A density-of-states mass gives the effective density of states at 300 K, and can lie under the conductivity mass where a band isn't parabolic.", "Values are capped at 50 mₑ. A heavier mass is only rough, and the interpolation's noise can make it far too light.", "Coordinates of k are in the reciprocal axes of the conventional cell.", "The remaining notes are on the crystal's structure and ground state.", "In a crystal of molecules, the gap in r²SCAN+rVV10 was typically 35 to 45% narrower than by G₀W₀ in our tests."], "structure": {"cell": {"a": 11.534, "b": 6.022, "c": 12.568, "beta": 115.12}, "sites": [["C", "2a", 0.0017, -0.0068, 0.2779], ["C", "2a", 0.0125, 0.3573, 0.3616], ["C", "2a", 0.0596, 0.201, 0.3082], ["C", "2a", 0.0925, 0.8067, 0.6155], ["C", "2a", 0.1035, 0.4428, 0.6999], ["C", "2a", 0.1267, 0.1794, 0.0312], ["C", "2a", 0.1302, 0.0422, 0.943], ["C", "2a", 0.1504, 0.5996, 0.6466], ["C", "2a", 0.1908, 0.1137, 0.1476], ["C", "2a", 0.1992, 0.8441, 0.9712], ["C", "2a", 0.2611, 0.9133, 0.1772], ["C", "2a", 0.265, 0.779, 0.0878], ["C", "2a", 0.3118, 0.0175, 0.3757], ["C", "2a", 0.3244, 0.8658, 0.3017], ["C", "2a", 0.3453, 0.1779, 0.5692], ["C", "2a", 0.3579, 1, 0.5023], ["C", "2a", 0.3824, 0.1589, 0.6887], ["C", "2a", 0.4134, 0.8041, 0.5628], ["C", "2a", 0.434, 0.9598, 0.7463], ["C", "2a", 0.4521, 0.7832, 0.683], ["C", "2a", 0.4934, 0.2472, 0.0782], ["H", "2a", 0.0401, 0.8712, 0.2378], ["H", "2a", 0.0582, 0.5188, 0.3863], ["H", "2a", 0.0737, 0.3345, 0.0082], ["H", "2a", 0.0787, 0.0887, 0.8516], ["H", "2a", 0.1283, 0.9278, 0.5728], ["H", "2a", 0.1485, 0.2807, 0.723], ["H", "2a", 0.2008, 0.7403, 0.9014], ["H", "2a", 0.2315, 0.5608, 0.6281], ["H", "2a", 0.3192, 0.6253, 0.1099], ["H", "2a", 0.3052, 0.3337, 0.5259], ["H", "2a", 0.3778, 0.7123, 0.3314], ["H", "2a", 0.3712, 0.2957, 0.7397], ["H", "2a", 0.4015, 0.1981, 0.0771], ["H", "2a", 0.4264, 0.6635, 0.5151], ["H", "2a", 0.4828, 0.2722, 0.989], ["H", "2a", 0.4354, 0.6168, 0.8803], ["H", "2a", 0.5051, 0.129, 0.2742], ["As", "2a", 0.2147, 0.2766, 0.2885], ["O", "2a", 0.4629, 0.9531, 0.8624]], "relaxed_in": "r²SCAN+rVV10", "starting_structure": "a measured one from the Crystallography Open Database"}, "values": {"electron_mass_mₑ": 6.0, "electron_masses_by_direction_mₑ": {"along b": 2.1, "at 15° from a": "over 50", "at 15° from the normal to the ab plane": "over 50"}, "electron_density_of_states_mass_mₑ": 11, "effective_density_of_conduction_states_at_300_K_per_cm3": 9.1e+20, "conduction_bottom_at": "zone-boundary point k = (0.5, 0.5, 0)", "distance_to_the_next_conduction_band_eV": 0.0, "hole_mass_mₑ": 25, "hole_masses_by_direction_mₑ": {"at 3° from c": 13, "along b": 43, "at 3° from the normal to the bc plane": 45}, "hole_density_of_states_mass_mₑ": 12, "effective_density_of_valence_states_at_300_K_per_cm3": 1.1e+21, "valence_top_at": "near k = (0.13, 0, −0.37)", "distance_to_the_next_valence_band_eV": 0.0}, "ground_state": {"method": "r²SCAN+rVV10", "program": "dft", "energy_above_hull_meV_per_atom": 202, "magnetic_order": "none"}, "notes_on_the_results": {"notes": ["Electrons, whose edge lies at the zone-boundary point k = (0.5, 0.5, 0): 2.06 mₑ along b, 110 at 15° from a and 250 at 15° from the normal to the ab plane, with a harmonic mean of 6.01. Their density-of-states mass, with all bands and valleys, is 10.9 mₑ. Two bands meet at the edge, to within 5 meV.", "The remaining notes are on the crystal's structure and ground state.", "Its volume ends 8% smaller than in the measured structure from which it began. The calculation leaves out thermal and zero-point expansion."], "on_the_method": {"known_error": "We have no test on crystals of molecules or on bands as narrow as its electrons' and holes', whose masses depend strongly on the functional, and whose real carriers often hop as small polarons."}}, "run_times": {"this_property": ["r²SCAN+rVV10 single point with band energies, 6 runs (80 atoms, 12 k-points): from 17 s (bands at 2 k-points) to 3.0 min (bands at 320 k-points) on 16 vCPUs (Intel Xeon), summing to 8.6 min.", "BoltzTraP2, band interpolation and Boltzmann transport (80 atoms, 4 bands, 161 irreducible k-points): 4 s on 4 vCPUs (AMD EPYC).", "Together these used 2.3 vCPU-hours."]}}